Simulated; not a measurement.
{"formula": "Hg2In2ClF", "space_group": "Pmc2_1", "property": "Bader charges", "method": {"name": "r²SCAN+rVV10, with Bader's analysis of the density", "program": "our DFT code", "known_error": "In our tests on over 100 crystals, our DFT code's and VASP's mean charges of an element differed by 0.01 e in the median, and by about 0.3 e at most, in perchlorates, where our DFT code's match a calculation with all the electrons."}, "notes": ["Sites are numbered by element in the order of the structure's list, and are given only where an element's atoms differ by 0.05 e or more.", "A Bader charge is not an oxidation state: in a salt it's usually smaller, and in an alloy it also counts how the atoms share the space.", "Our own script averages the atoms' charges, and gives any maximum of the density on a bond between two like atoms of a non-metal or metalloid to those atoms.", "Electrons between the atoms, as in an electride, count as an atom's unless the density has a maximum there.", "The values leave out spin–orbit coupling."], "values": {"mean_charges_e": {"Hg": -0.11, "In": 0.89, "Cl": -0.72, "F": -0.82}, "charges_of_unlike_sites_e": {"Hg1": -0.15, "Hg2": -0.08}, "mean_basin_volumes_Å3": {"Hg": 29.1, "In": 22.5, "Cl": 25.6, "F": 13.7}}, "structure": {"cell": {"a": 3.9, "b": 9.446, "c": 7.737}, "sites": [["Hg", "2a", 0, 0.1389, 0], ["Hg", "2b", 0.5, 0.0907, 0.3173], ["In", "2a", 0, 0.2176, 0.6157], ["In", "2b", 0.5, 0.4063, 0.0542], ["Cl", "2a", 0, 0.4343, 0.3568], ["F", "2b", 0.5, 0.3551, 0.6602]], "relaxed_in": "r²SCAN+rVV10", "starting_structure": "a calculated one from the Alexandria database"}, "ground_state": {"method": "r²SCAN+rVV10", "program": "our DFT code", "energy_above_hull_meV_per_atom": 51, "magnetic_order": "none"}, "run_times": {"this_property": ["Our DFT code, r²SCAN+rVV10 single point with Bader charges (12 atoms, 300 k-points): 27 s on 16 vCPUs (Intel Xeon)."]}}